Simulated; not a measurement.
{"formula": "BaS", "space_group": "Fm-3m", "property": "doping limits", "method": {"name": "r²SCAN+rVV10 supercells of the charged native defects, at one k-point, corrected for their size, and set against HSE06's band edges", "program": "VASP 6.6.1, with our DFT code for the band edges and the permittivity, and pydefect 0.10.1 for the correction", "known_error": "Where two crystals' limits differed by 0.75 eV or more, the one with the lower value had reached the higher measured carrier density in 26 of 26 p-type pairs, mostly against three oxides, and 36 of 47 n-type ones, and in wide gaps the limits can be too hopeful by 0.7 eV or more."}, "notes": ["A limit is the Fermi level at which the first of these native defects costs nothing, and says nothing of whether a dopant dissolves or is shallow.", "The remaining notes are on the crystal's structure and ground state.", "The gap in r²SCAN+rVV10 is typically 20 to 30% too narrow, by our tests."], "values": {"host_band_gap_eV": 3.12, "p_type_limit_above_valence_band_eV": -0.18, "n_type_limit_below_conduction_band_eV": -1.68, "growth_for_these_limits": "the best for each doping"}, "structure": {"cell": {"a": 6.392}, "sites": [["Ba", "4a", 0, 0, 0], ["S", "4b", 0.5, 0.5, 0.5]], "relaxed_in": "r²SCAN+rVV10", "starting_structure": "a measured one from the Crystallography Open Database"}, "ground_state": {"method": "r²SCAN+rVV10", "program": "our DFT code", "energy_above_hull_meV_per_atom": 0, "magnetic_order": "none"}, "notes_on_the_results": {"notes": ["The limits are from vacancies of Ba and S; interstitial Ba and S; the antisites S on Ba and Ba on S. Net charges are in brackets, with any spin. With its electrons paired, each is taken at its usual charges, or, if it has none, at growing charges of both signs, up to one that is too great for it, and beyond 4 only as far as its ions' full charges lead. Unpaired electrons are tried where one of those states has a level for them. A listed state needn't be the defect's stable one anywhere in the gap, and at a high charge may include carriers that the host traps beside it. The supercell has 54 atoms, and its images lie 13.6 Å apart. There, at one mean-value k-point, away from Γ, VASP relaxed 38 defect structures with PBEsol, and then, with r²SCAN+rVV10, each defect's best at each charge that it held. A relaxation stops, often at its first step in the second functional, once it is predicted to gain under 4 meV more in the first or 8 meV in the second, and that gain is counted. One that runs out of steps may have up to 50 meV left. The size correction (after Kumagai and Oba) uses a static permittivity of 12.7.", "Aligned by the mean electrostatic potential, HSE06's valence-band top lies 0.40 eV below r²SCAN+rVV10's, and its conduction-band bottom 0.31 eV above r²SCAN+rVV10's, whose gap is 2.41 eV with the supercell's settings. The chemical potentials are bounded by the crystal's competing phases, calculated in our DFT code with r²SCAN+rVV10 at 0 K. Any lower form of its own formula is ignored.", "p-type limit: −0.18 eV, counted from the valence-band top into the gap, and so inside the band. Only with the Fermi level there would the S vacancy (2+) cost nothing. In a gap this wide, the error in that edge leaves it open whether p-type doping is hindered. This is in the growth that favours p-type doping most, with chemical potentials, counted from the elements at 0 K, of −4.70 eV for Ba and −0.19 eV for S, in equilibrium with solid BaS₃ from the Materials Project.", "In that growth, with the Fermi level at the valence-band top, the formation energies, in the order in which the donors would pin it, are 0.36 eV for the S vacancy (2+), 0.74 eV for S on Ba (2+), 3.75 eV for Ba on S (4+), 2.84 eV for interstitial Ba (2+), 5.05 eV for Ba on S (3+, spin 1/2), 1.72 eV for S on Ba (+, spin 1/2), 2.09 eV for the S vacancy (+, spin 1/2), 7.22 eV for Ba on S (2+, spin 1), 5.75 eV for interstitial Ba (+, spin 1/2) and 9.68 eV for Ba on S (+, spin 3/2). Around the S vacancy (2+), its 6 nearest Ba (at first 3.20 Å away) move about 0.2 Å outwards.", "n-type limit: −1.68 eV, counted from the conduction-band bottom into the gap, and so inside the band. Only with the Fermi level there would the Ba vacancy (2−) cost nothing. This is in the growth that favours n-type doping most, with chemical potentials, counted from the elements at 0 K, of 0.00 eV for Ba and −4.90 eV for S, in equilibrium with elemental Ba.", "In that growth, with the Fermi level at the conduction-band bottom, the formation energies, in the order in which the acceptors would pin it, are 3.37 eV for the Ba vacancy (2−), 3.45 eV for Ba on S (2−), 9.81 eV for S on Ba (4−), 5.41 eV for interstitial S (2−), 9.19 eV for S on Ba (3−, spin 1/2), 3.42 eV for Ba on S (−, spin 1/2), 8.24 eV for S on Ba (2−), 6.00 eV for the Ba vacancy (−, spin 1/2), 6.03 eV for interstitial S (−, spin 1/2) and 9.99 eV for S on Ba (−, spin 1/2). Where a defect costs more at a greater charge, by these energies it never takes that charge with the Fermi level in the gap. Around the Ba vacancy (2−), its 6 nearest S (at first 3.20 Å away) move about 0.15 Å outwards.", "HSE06 often falls short in a gap this wide. DD-RSH-CAM, a hybrid whose exact exchange follows the crystal's screening in r²SCAN, puts the band edges 3.9 eV apart, by our DFT code and without spin–orbit coupling. With its edges in place of HSE06's, the same defects would give a p-type limit of 0.27 eV and an n-type limit of −1.36 eV. In our tests on four oxides and nitrides, published n-type limits lay within about 0.2 eV of DD-RSH-CAM's, and three p-type ones between the two hybrids'.", "S on Ba (4+) and S on Ba (3+) are left out, since each doesn't hold that charge here, and takes electrons from the valence band or from distant atoms. The S vacancy (2−), the S vacancy (−), Ba on S (4−) and Ba on S (3−) are left out, since each doesn't hold that charge here, and gives electrons to the conduction band or to distant atoms. Whether a defect holds a charge was tested only in PBEsol or r²SCAN, so a state that is left out might be held with the Fermi level between r²SCAN's band edge and HSE06's. Both limits lie beyond r²SCAN's own band edges, so such a state could pin the Fermi level sooner. A hole or an electron in a wide orbital that is made of a band's own states is taken to move with that band's edge from r²SCAN to HSE06. The formation energies above include that change, which is 0.31 eV for interstitial Ba (+, spin 1/2) and 0.40 eV for the Ba vacancy (−, spin 1/2). Far inside a band, a charge state that wasn't calculated can form first. So may one that the defect doesn't hold at the band's edge. Such a limit can therefore be too hopeful, by up to about 1 eV."]}, "run_times": {"this_property": ["Our DFT code, r²SCAN single point, 2 runs (2 atoms): 4 s (5×5×5 k-mesh) and 4 s (8×8×8 k-mesh) on 4 vCPUs (AMD EPYC).", "Our DFT code, r²SCAN single point with band energies, 3 runs (2 atoms, 5×5×5 k-mesh): from 3 s (bands at 6 k-points) to 5 s (bands at 47 k-points) on 4 vCPUs (AMD EPYC), summing to 12 s.", "Our DFT code, HSE06 single point with band energies (2 atoms, 5×5×5 k-mesh, bands at 2 k-points): 10 s on 16 vCPUs (Intel Xeon).", "Our DFT code, r²SCAN single point with band energies (2 atoms, 7×7×7 k-mesh, bands at 4 k-points): 4 s on 4 vCPUs (Intel Xeon).", "Our DFT code, r²SCAN DFPT Γ-point phonons, permittivity and Born charges with their ground state (2 atoms, 6×6×6 k-mesh, further k-points of its own for the field's response): 11 s on 4 vCPUs (Intel Xeon).", "pydefect, finite-size charge corrections, 61 runs: 1 to 3 s each on 4 vCPUs, summing to 2.0 min.", "Our DFT code, r²SCAN DFPT permittivity and Born charges with their ground state (2 atoms, 6×6×6 k-mesh, further k-points of its own for the field's response): 8 s on 4 vCPUs (AMD EPYC).", "Our DFT code, RPA@r²SCAN dielectric matrix at one q-point with its ground state (2 atoms, 2×2×2 k-mesh, 586 empty bands, 150 eV screening cutoff): 8 s on 4 vCPUs (Intel Xeon).", "Our DFT code, DD-RSH-CAM single point (2 atoms, 5×5×5 k-mesh): 6 s on 16 vCPUs (Intel Xeon).", "Our DFT code, DD-RSH-CAM's screened stand-in single point with band energies (2 atoms, 5×5×5 k-mesh, bands at 2 k-points): 10 s on 16 vCPUs (Intel Xeon).", "Its runs, timed or not, include those on the perfect crystal, and any on an element, but not those behind its hull of competing phases."]}}